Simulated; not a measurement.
{"formula": "NaLi3Pa2Te6", "space_group": "C2/m", "property": "relaxed structure and formation energy", "method": {"name": "r²SCAN+rVV10", "program": "dft", "known_error": "On compounds of Pa to Cm in our tests, with or without rVV10, it missed over 50 measured formation enthalpies by 0.07 to 0.08 eV per atom and 147 volumes by 2.2% on average. Its competing phases and elements may have used any of our builds. Put on one zero, their energies agreed within 0.13 meV per atom in nine of ten, but about one magnetic run in fifty ended in another state."}, "notes": ["The values with spin–orbit coupling rest on a further run, with no atom moved and the spins started along c. All the others leave it out. With Pa to Cm we haven't tested the coupling's effect on the formation energy against measurement, and it can differ much between functionals and between programs.", "The hull is built from a list of measured and predicted phases of these elements, in the same method. Most of those were relaxed by a learned potential and then loosely by DFT, which in a few left the potential's cell as it was.", "In our tests the cohesive energies of Th to Cm missed by up to 1 eV per atom.", "A label such as Li1 counts that element's sites, in the structure's order.", "The formation energy is relative to bcc Na, bcc Li, tetragonal Pa and trigonal Te.", "Our list of phases has no other structure of this formula, so none was compared.", "Few compounds of Pa have been made, so a missing competing phase is likelier than usual.", "A partly filled 5f shell has several states in r²SCAN, and a calculation can end in one that is up to 0.1 eV per atom above the lowest, with another gap and another ranking of the magnetic orders.", "The moments on protactinium are the spins alone, without the orbital moment, which opposes the spin and is usually as large or larger. The real moments on protactinium, and their order, may be quite different, or they may vanish.", "Protactinium has no stable isotope, so this crystal is radioactive.", "Its gap is called direct or indirect in the zone of the magnetic cell, which is twice as large as the crystal's primitive cell and folds its bands.", "With moments on an open 5f shell, the gap in r²SCAN+rVV10 was typically one to two thirds of HSE06's in our tests, both without spin–orbit coupling, which may narrow them.", "With spin–orbit coupling a gap in r²SCAN+rVV10 is usually too narrow, so it needn't be nearer the real one than the gap without.", "r²SCAN+rVV10 can choose the wrong magnetic order, or give one to a crystal that really has none."], "caution": "Some of these results are doubtful; see the notes after them.", "structure": {"cell": {"a": 18.76, "b": 4.412, "c": 8.754, "beta": 102.66}, "sites": [["Na", "2a", 0, 0, 0], ["Li", "2c", 0, 0, 0.5], ["Li", "4i", 0.3401, 0, 0.1615], ["Pa", "4i", 0.3427, 0, 0.6777], ["Te", "4i", 0.1689, 0, 0.5814], ["Te", "4i", 0.1746, 0, 0.087], ["Te", "4i", 0.497, 0, 0.2627]], "relaxed_in": "r²SCAN+rVV10", "before_relaxation": {"source": "a calculated one from the Alexandria database", "space_group": "C2/m", "cell": {"a": 18.8, "b": 4.335, "c": 8.854, "beta": 102.9}, "sites": [["Na", "2a", 0, 0, 0], ["Li", "2c", 0, 0, 0.5], ["Li", "4i", 0.3394, 0, 0.1629], ["Pa", "4i", 0.3402, 0, 0.6741], ["Te", "4i", 0.169, 0, 0.5829], ["Te", "4i", 0.1748, 0, 0.0876], ["Te", "4i", 0.4993, 0, 0.2669]]}}, "values": {"formation_energy_eV_per_atom": -1.084, "energy_above_hull_meV_per_atom": 40, "cohesive_energy_eV_per_atom": 3.98, "band_gap_eV": 0.64, "gap_is_direct": false, "least_direct_gap_eV": 0.65, "density_g_per_cm3": 5.97, "volume_Å3_per_atom": 29.46, "magnetic_order": "antiferromagnetic", "kind_of_order_is_decided_in_this_method": true, "net_moment_μB_per_formula_unit": 0.0, "formation_energy_with_spin_orbit_eV_per_atom": -1.079, "band_gap_with_spin_orbit_eV": 0.47, "dimensions_of_bonding": 3, "is_polar": false, "nearest_neighbours_Å": {"Li–Te": 2.88, "Pa–Te": 2.94, "Na–Te": 3.2}, "neighbours": {"Na": "6 Te at 3.20 Å [NaTe₆ octahedron]", "Li1 and Li2": "6 Te at 2.88 to 3.18 Å [LiTe₆ octahedron, uneven bonds, angles 85 to 98°]", "Pa": "6 Te at 2.94 to 3.18 Å [PaTe₆ octahedron, angles 84 to 98°]", "Te1": "3 Li (1 at 3.09 and 2 at 3.18 Å) and 3 Pa (2 at 3.14 and 1 at 3.18 Å)", "Te2": "3 Li (1 at 3.03 and 2 at 3.07 Å), 2 Pa at 3.08 Å and 1 Na at 3.20 Å", "Te3": "3 Li (1 at 2.88 and 2 at 3.02 Å), 1 Pa at 2.94 Å and 2 Na at 3.20 Å"}, "lowest_mixture_of_other_formulas": [{"formula": "Li2Te", "space_group": "Fm-3m", "share_of_atoms": 0.375, "formation_energy_eV_per_atom": -1.178, "structure_is_from": "the Materials Project"}, {"formula": "PaTe2", "space_group": "Immm", "share_of_atoms": 0.375, "formation_energy_eV_per_atom": -1.044, "structure_is_by_analogy": true}, {"formula": "Na2PaTe3", "space_group": "C2/m", "share_of_atoms": 0.25, "formation_energy_eV_per_atom": -1.164, "structure_is_from": "Alexandria"}], "energy_above_that_mixture_meV_per_atom": 40}, "notes_on_the_results": {"notes": ["DFT reaches this structure both by itself and after a learned potential has taken the relaxation's first steps. No distortion of lower symmetry was looked for, except any that an order of spins or orbitals brings, so the crystal may be unstable against one.", "Through its 6 Te, Na shares edges with 2 Na, 6 Li and 4 Pa, and corners with 6 Li. Through its 6 Te, Li1 shares edges with 2 Na, 6 Li and 4 Pa, and corners with 4 Na and 2 Pa. Through its 6 Te, Li2 shares edges with 2 Na, 6 Li and 4 Pa, and corners with 1 Na and 5 Pa. Through its 6 Te, Pa shares edges with 2 Na, 6 Li and 4 Pa, and corners with 6 Li.", "Against the structure on which the magnetic orders were first compared, the lowest one's relaxation strains the crystal by up to 2.7%.", "Spin–orbit coupling changes the gap by at most a third, and on average narrows the direct gaps by under a third of the least one, so the bands are taken not to be inverted by it. Its band edges weren't searched for again with spin–orbit coupling, so its gap with that may be too wide."]}, "run_times": {"relaxation_and_ground_state": ["The learned potential PET-MAD, first guess at the structure, which DFT may not use (12 atoms): 10 s on 4 vCPUs (Intel Xeon).", "r²SCAN+rVV10 single point, 2 runs (12 atoms, 36 k-points, spin-polarised): 43 to 52 s each on 4 vCPUs (Intel Xeon).", "r²SCAN+rVV10 single point, 17 runs: from 19 s (12 atoms, 160 k-points, spin-polarised, light settings) to 1.7 min (24 atoms, 64 k-points, spin-polarised) on 16 vCPUs, summing to 13 min.", "r²SCAN+rVV10 relaxation, 3 runs (spin-polarised): from 23 s (12 atoms, 48 k-points, 5 steps) to 3.5 min (24 atoms, 36 k-points, 7 steps) on 16 vCPUs (Intel Xeon), summing to 5.0 min.", "r²SCAN+rVV10 single point with band energies, 3 runs (24 atoms, spin-polarised): from 39 s (18 k-points, bands at 12 k-points) to 4.0 min (64 k-points, bands at 116 k-points) on 16 vCPUs (Intel Xeon), summing to 6.5 min.", "r²SCAN+rVV10+SOC single point with band energies (24 atoms, 18 k-points, bands at 12 k-points): 2.5 min on 16 vCPUs (Intel Xeon).", "Together these used 7.4 vCPU-hours."]}}